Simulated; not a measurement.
{"formula": "PtSe2", "space_group": "P-3m1", "property": "phonon-limited electrical resistivity", "method": {"name": "An attempt at harmonic phonons and their coupling to the electrons by linear response in PBEsol, with spin–orbit coupling, and then at the Boltzmann equation, whose result our own script scales to the converged plasma energy", "program": "dft"}, "notes": ["The DFT code relaxed the crystal again in PBEsol, where its volume is 6.1% smaller and its cell's proportions change by 9%. Linear response gave its harmonic phonons and their coupling to the electrons, with spin–orbit coupling, on a mesh that stands for a supercell 11 Å wide. The electrons' smearing of 0.4 eV, with which the phonons were calculated, can hide a weak charge-density wave. For the sums over the Fermi surface, the phonons and their coupling were interpolated onto a much denser mesh.", "The second relaxation and the linear response have no dispersion forces.", "The second relaxation has no spin–orbit coupling.", "It's in PBEsol since the DFT code's linear response in r²SCAN doesn't take spin–orbit coupling."], "caution": "Some of these results are doubtful; see the notes after them.", "structure": {"cell": {"a": 3.729, "c": 5.27}, "sites": [["Pt", "1a", 0, 0, 0], ["Se", "2d", "1/3", "2/3", 0.2465]], "relaxed_in": "r²SCAN+rVV10", "starting_structure": "a calculated one from the Open Quantum Materials Database"}, "values": {"resistivity_300K_microohm_cm": null}, "ground_state": {"method": "r²SCAN+rVV10", "program": "dft", "energy_above_hull_meV_per_atom": 0, "magnetic_order": "none"}, "notes_on_the_results": {"notes": ["No value is given. The run for the linear response has 4.0 times as many states at the Fermi level as the ground state's, so its coupling could be that of another state. Relaxed again, its volume is 6.1% smaller and its cell's proportions change by 9%.", "The run's numbers follow all the same. They may be far off.", "By the Boltzmann equation, phonons give a perfect crystal 34.4 μΩ cm at 300 K, as the inverse of its mean conductivity. It is 32.1 in the plane of a and b, and 40.0 along c.", "Carriers, in PBEsol: a plasma energy of 2.72 eV, 0.32 states per eV per atom at the Fermi level, and a root mean square speed of 0.42 × 10⁶ m/s. The plasma energy is a root mean square over directions. It is 2.81 in the plane of a and b, and 2.54 along c. The density of states is averaged over much less than 0.1 eV, and a mean over that range differs from it.", "Scattering: λ = 0.25, and λ_tr = 0.25 with each collision counted by how much it turns the current. Half of λ_tr comes from phonons under 19.3 meV. The lifetime, by Drude's formula, is 19.2 fs.", "In μΩ cm, the resistivity is 1207 λ_tr over the square of the plasma energy in eV, times 0.96 for how fully 300 K excites the phonons, and times 0.88 for the rest: the current favours the states that scatter least, and the bands change within kT of the Fermi level. With only the temperature and the phonons' excitation changed, as in Ziman's formula, it rises by 0.363% per K at 300 K, and falls to 5.2 μΩ cm at 77 K, where that formula errs high. Half of the resistivity at 77 K comes from phonons under 14.8 meV.", "The mean free path, weighted by the current, is 13.3 nm. A square wire 8 nm wide along a, the best of three directions at right angles, would have 73.2 μΩ cm, if its walls scatter every electron diffusely. Wires in other directions may differ: in our two tests on cubic metals, they gave up to 7% more in NiAl, and about twice as much in ReO₃.", "By Drude's formula, the resistivity is scaled from the plasma energy on the Fermi surface's mesh to the converged one. The mean free path isn't scaled, and its change with the mesh isn't given. With an eighth of the points on the mesh for the Fermi surface, the resistivity comes out 10% lower, and changes by up to 11% along single directions, and the wire's differs by 8%. That is usually mostly the coarser mesh's own error, and no error bar. The full mesh's density of states is within 3% of the converged one. There were 2 runs, in which the phonons' mesh, the k-points and the Fermi surface's mesh stood for supercells of the following widths. At 11, 34 and 90 Å, the Fermi surface wasn't well resolved, and λ was 0.24. The run at 11, 34 and 135 Å gave this result. The phonons' own mesh wasn't refined. At q = (0.5, 0, 0) and q = (0.5, 0, 0.5) in the reciprocal axes of the cell that is given, where a distortion would double the primitive cell, the phonons are merely interpolated, so an instability there could be missed.", "The remaining notes are on the crystal's structure and ground state.", "The crystal's relaxation moved far from the starting structure.", "The crystal's relaxation began in space group C2/m with 3 atoms in the primitive cell, and ended within 0.03 Å of the higher symmetry of space group P-3m1."], "on_the_method": {"known_error": "In our tests on 16 heavy metals it gave 0.6 to 1.3 times the measured resistivities, and typically 0.85 times. Those runs had passed the checks that this one failed."}}, "run_times": {"this_property": ["PBEsol single point (3 atoms, 144 k-points): 5 s on 4 vCPUs (AMD EPYC).", "PBEsol relaxation, 3 runs (3 atoms): from 8 s (800 k-points, 6 steps) to 29 s (3,888 k-points, 6 steps) on 4 vCPUs (AMD EPYC), summing to 46 s.", "PBEsol+SOC DFPT electron–phonon coupling with its ground state, Boltzmann resistivity and Eliashberg equations, 2 runs (3 atoms, 486 k-points, 18-point q-mesh): 30 min (9,216-point fine k- and q-mesh) and 32 min (31,104-point fine k- and q-mesh) on 60 vCPUs (Intel Xeon).", "Together these used 62 vCPU-hours."]}}